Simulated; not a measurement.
{"material": "amorphous Ta₆₀Si₂₀N₂₀", "nominal_atomic_percent": {"N": 20, "Si": 20, "Ta": 60}, "how_its_cells_were_made": "The learned potential PET-MAD-S 1.6 cooled 6 melts of about 100 atoms (starting temperature 4300 to 4400 K) at 94 to 98 K/ps, with its pressure corrected to DFT's, to 45% of their starting temperature, and then to 300 K in a few ps. VASP, in r²SCAN at one k-point, without spin, then relaxed each glass's atoms and volume at 0 K. Springs keep nitrogen atoms from pairing while a cell is hot, so a real melt might lose that nitrogen as gas. So fast a quench leaves more disorder than a real glass has, and the composition may really crystallise or unmix. A quench can leave far fewer Si–N bonds than a sputtered film has.", "cell": "Number 4 of 6. One cell's values scatter about the glass's.", "atoms_in_the_cell": {"N": 20, "Si": 20, "Ta": 60}, "structure": {"method": "A learned potential's quench, relaxed in r²SCAN by VASP.", "cubic_cell_side_angstrom": 11.383, "positions_angstrom": {"N": [[0.35, 10.98, 8.12], [10.28, 9.69, 10.16], [3.19, 0.58, 8.69], [10.85, 8.02, 3.37], [8.18, 8.85, 8.69], [4.82, 5.11, 1.7], [7.38, 1.37, 4.21], [4.11, 9.29, 9.2], [9.95, 5.44, 3.75], [3.49, 5.64, 10.52], [0.98, 8.13, 8.88], [9.69, 10.12, 6.43], [10.52, 7.58, 7.05], [5.46, 10.88, 7.29], [4.78, 6.94, 8.27], [8.03, 7.47, 3.82], [0.52, 3.32, 9.12], [4.23, 2.24, 5.87], [6.46, 10.33, 10.59], [5.09, 4.52, 7.14]], "Si": [[9.57, 1.31, 11.22], [0.17, 1.2, 3.99], [4.04, 1.69, 4.14], [2.3, 7.81, 1.55], [10.44, 6.2, 0.24], [7.22, 6.69, 0.25], [8.51, 3.25, 0.05], [1.76, 5.18, 4.88], [4.48, 7.11, 4.75], [4.3, 11.29, 1.29], [10.68, 1.95, 6.34], [4.71, 2.63, 10.68], [1.22, 10.46, 1.05], [8.21, 1.18, 7.52], [8.25, 10.3, 2.7], [2.16, 3.08, 0.59], [6.76, 3.93, 3.25], [2.55, 9.6, 5.73], [4.65, 10.43, 4.74], [9.49, 4.6, 7.19]], "Ta": [[11.11, 3.69, 11.14], [0.39, 10.89, 5.99], [6.58, 9.2, 0.93], [3.55, 0.28, 6.67], [9.01, 8.01, 10.44], [0.05, 0.08, 10.14], [4.48, 2.72, 1.94], [2.39, 11.21, 3.52], [1.67, 5.77, 0.17], [8.86, 11.37, 5.01], [4.26, 8.87, 2.73], [8.14, 5.68, 4.89], [0.25, 1.4, 1.47], [5.18, 5.08, 9.38], [6.67, 8.91, 4.47], [6.35, 6.52, 2.79], [9.16, 7.86, 2.07], [8.37, 5.19, 9.72], [10.92, 10.21, 3.15], [9.9, 2.61, 8.87], [6.12, 0.3, 3.07], [1.94, 3.2, 3.05], [2.38, 4.06, 9.56], [8.36, 10.9, 9.65], [10.78, 6.2, 5.59], [8.91, 1.55, 2.45], [6.94, 2.37, 9.51], [2.13, 9.93, 8.48], [0.67, 4.27, 7.18], [7.33, 9.97, 7.1], [3.35, 5.78, 2.83], [4.89, 4.27, 4.97], [0.24, 6.07, 2.65], [2.77, 0.87, 10.74], [9.5, 8.56, 5.08], [4.58, 8.86, 7.1], [8.93, 4.75, 2.07], [1.33, 7.67, 6.83], [5.99, 6.47, 6.71], [8.52, 7.02, 7.56], [1.27, 1.54, 8.19], [0.61, 8.42, 10.93], [11.11, 6.31, 8.96], [6.31, 4.27, 0.6], [10.85, 3.63, 4.28], [6.93, 0.79, 0.43], [1.98, 2.39, 5.67], [1.5, 8.12, 4.02], [3.26, 5.55, 7.08], [2.98, 7.28, 9.3], [4.26, 2.69, 8.03], [5.23, 0.0, 9.3], [7.08, 3.85, 7.3], [10.46, 9.32, 8.14], [3.43, 9.41, 11.15], [6.14, 1.12, 5.96], [6.15, 8.25, 9.45], [4.59, 6.83, 0.45], [9.78, 10.37, 0.71], [8.39, 2.82, 5.17]]}}, "density": {"method": "The volume that VASP's r²SCAN gave after the learned potential's quench.", "known_error": "Against 31 measured amorphous metals it was 3% high on average, and its root-mean-square error in a change was 9%.", "g_per_cm3": 13.2}, "resistivity": {"method": "Calculated by the Kubo–Greenwood formula, in r²SCAN without spin, by our plane-wave PAW DFT code, at 500 eV on a shifted 3×3×3 mesh. The formula's delta function is broadened to a half-width of 0.1 eV at 1/e of its height. The conductivity is averaged over the axes. The structure is VASP's relaxed one, with no thermal motion, so the temperature enters only by the Fermi function. Spin–orbit coupling, localisation beyond the cell, and a real sample's impurities, voids and surfaces are left out.", "known_error": "It narrowly missed our bar on 93 measured amorphous metals with under 40% of Mn, Fe and Co. It was about 10% low on average, and the root-mean-square error of the logarithm was 26% (32% among films), against 53% for one constant. By a split made afterwards, the 71 that are based on transition metals give 21% against 28%, with 83% of clearly different pairs in the right order, where our bar is 85%. All ten that measure over 300 µΩ cm came out at 0.4 to 0.7 of that. Only one of the 93 held nitrogen, and none was a boride or phosphide of an early transition metal.", "cautions": ["Some of these results are doubtful; see the notes after them."], "at_300_k_microohm_cm": 228.0, "at_other_broadenings_microohm_cm": {"0.05 eV": 282.0, "0.2 eV": 215.0, "0.4 eV": 199.0}, "notes_on_the_results": {"cautions": ["In this cell, the program found no broadening at which the conductivity is level at 300 K.", "Halving or doubling the broadening changes it by over a fifth, so it isn't converged.", "The ten checked alloys that were calculated at over 200 µΩ cm came out at 0.5 to 1.4 of their measured values, and mostly too low."]}}, "density_of_states": {"method": "Our sums over the same levels, in r²SCAN without spin, by our plane-wave PAW DFT code, each broadened by exp(−x²/s²) with s = 0.15 eV, and counting both spins.", "known_error": "It wasn't checked against measurements. A measured Sommerfeld coefficient is larger than the bare one, by the electrons' coupling to vibrations and spins.", "at_the_fermi_level_per_ev_and_atom": 0.39}, "run_times": ["r²SCAN ground state and Kubo–Greenwood sums in our DFT code (100 atoms): 202 s on 16 vCPUs (AMD EPYC)."]}